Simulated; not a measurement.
{"formula": "Y2PdAu", "space_group": "P2_1/m", "property": "surface energy and work function", "of": {"face": "(1 0 -1)", "termination": "Au, with Y at 0.47 Å beneath it as cut"}, "method": {"name": "r²SCAN on a slab", "program": "dft", "known_error": "In our r²SCAN tests, work functions were 0.2 eV too low on average and up to 0.7 (37 faces of 16 crystals), and five elements' mean surface energies within 21% of measurement; compounds' are untested."}, "notes": ["The surface stress is rough: in our test on one face of a metal, it went from 0.8 to 1.9 N/m with the mesh and the thickness.", "The cut breaks 16.8 Y–Au (2.97 to 3.04 Å) and 5.6 Y–Pd (3.06 Å) bonds per nm², for the two new faces together.", "The slab is bare and stoichiometric. A learned potential (PET-OMat) chose its cut and starting positions, from which r²SCAN relaxed it. A reconstruction may have been missed, and no other thickness was tried.", "The values leave out spin–orbit coupling."], "caution": "The crystal's structure or ground state is in some doubt; see the notes after the results.", "values": {"surface_energy_J_per_m2": 1.22, "work_function_eV": 3.23, "tensile_surface_stress_averaged_over_directions_N_per_m": 0.6, "outer_atoms_move_out_from_slab_middle_A": {"Au": -0.2}}, "structure": {"cell": {"a": 5.649, "b": 4.608, "c": 7.552, "beta": 109.77}, "sites": [["Y", "2e", 0.2204, 0.25, 0.4319], ["Y", "2e", 0.2284, 0.25, 0.9299], ["Pd", "2e", 0.6705, 0.25, 0.2936], ["Au", "2e", 0.6705, 0.25, 0.7917]], "relaxed_in": "r²SCAN", "starting_structure": "a calculated one from the Alexandria database", "slab": {"atoms": 24, "thickness_A": 15.5, "surface_cell": {"a": 4.61, "b": 7.75, "gamma": 90.0}}}, "ground_state": {"method": "r²SCAN", "program": "dft", "energy_above_hull_meV_per_atom": 0, "magnetic_order": "none"}, "notes_on_the_results": {"notes": ["Another cut of this face gives 1.29 J/m².", "The remaining notes are on the crystal's structure and ground state.", "Learned potentials relaxed some other structures of this formula and put them higher, and DFT didn't calculate them, so one may still be lower."]}, "run_times": {"this_property": ["The learned potential PET-OMat, first guess at the structure, which DFT may not use (8 atoms): 10 s on 4 vCPUs (AMD EPYC).", "The learned potential PET-OMat, screening and relaxations of candidate slabs, 3 runs (at most 112 atoms): from 25 s (1 face) to 2.6 min (15 faces) on 16 vCPUs, summing to 3.8 min.", "r²SCAN relaxation in a fixed cell, 5 runs (cell with vacuum): from 10 s (16 atoms, 56 k-points, 5 steps) to 2.7 min (24 atoms, 40 k-points, 4 steps) on 16 vCPUs, summing to 5.2 min.", "r²SCAN single point, 8 runs: from 20 s (24 atoms, 84 k-points, cell with vacuum) to 66 s (24 atoms, 96 k-points, cell with vacuum) on 16 vCPUs, summing to 4.3 min.", "Together these used 3.6 vCPU-hours.", "These runs were for 5 cuts of its faces together."]}}